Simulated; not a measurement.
{"formula": "AgCuGa2Te2Se2", "space_group": "C2", "property": "refractive index and optical absorption", "method": {"name": "r²SCAN+rVV10 by independent particles, moved to HSE06's gap, without excitons, local fields, phonons or spin–orbit coupling", "program": "dft", "known_error": "In our tests on 54 crystals with direct gaps over 1.2 eV, it missed the refractive index measured below the gap by 3% on average, while Abbe numbers were about a quarter too high, and absorption near the edge was often only half the measured."}, "notes": ["If p, d or f levels of Te form a band edge, spin–orbit coupling mixes them, which can shrink the spread between polarisations.", "The onsets share the error of HSE06's gap. In our tests on 80 compounds of Cu or Ag, HSE06 missed the measured gap by 0.35 eV on average, and was usually too narrow.", "The remaining notes are on the crystal's structure and ground state.", "r²SCAN+rVV10 puts Cu's and Ag's filled d levels too high, so such a compound's gap is typically 0.6 to 1.1 eV too narrow, and can close.", "With spin–orbit coupling a gap in r²SCAN+rVV10 is usually too narrow, so it needn't be nearer the real one than the gap without."], "caution": "Some of these results are doubtful; see the notes after them.", "values": {"refractive_index_at_long_wavelengths": 3.0, "electronic_permittivity": 8.98, "refractive_index_at_589_nm": 3.48, "refractive_index_at_589_nm_by_polarisation": {"along b": 3.45, "at 3° from a": 3.45, "nearly perpendicular to the ab plane": 3.53}, "birefringence_at_long_wavelengths": 0.046, "birefringence_at_589_nm": 0.085, "abbe_number": null, "onset_of_direct_absorption_at_1_per_μm_eV": 1.25, "onset_above_band_gap_eV": 0.06, "onset_of_direct_absorption_at_10_per_μm_eV": 2.24, "direct_absorption_at_589_nm_per_μm": 7.2, "efficiency_of_an_ideal_solar_cell_0.5_μm_thick_by_direct_absorption_percent": 30.9}, "structure": {"cell": {"a": 8.379, "b": 11.562, "c": 5.909, "beta": 134.19}, "sites": [["Ag", "2a", 0, 0, 0], ["Cu", "2b", 0, 0.7796, 0.5], ["Ga", "2a", 0, 0.5098, 0], ["Ga", "2b", 0, 0.2718, 0.5], ["Te", "4c", 0.2379, 0.6479, 0.985], ["Se", "4c", 0.2314, 0.3857, 0.4658]], "relaxed_in": "r²SCAN+rVV10", "starting_structure": "a calculated one from the Materials Project"}, "ground_state": {"method": "r²SCAN+rVV10", "program": "dft", "energy_above_hull_meV_per_atom": 34, "magnetic_order": "none"}, "notes_on_the_results": {"notes": ["Every transition is moved up by 0.59 eV, which makes the least direct gap 1.19 eV, as in HSE06. That is also its band gap.", "The transition across r²SCAN+rVV10's least direct gap, at Γ, is allowed: its Kane energy 2|p|²/m is 4.92 eV, as a mean over polarisations. That is summed over the 2 transitions within about 0.03 eV of the lowest. Another strong transition lies only 0.15 eV higher, and isn't counted.", "Some polarisation reaches 1 per μm at 1.22 eV, and at 1.37 eV all of them do, a spread of 0.15 eV. The first polarisation lies at 18° from c and the last at 58° from a, 86° apart.", "Up to 8 eV, the mean ε₂, smoothed, has peaks of 7.9 at 2.6 eV and 11 at 6.1 eV.", "Light of 589 nm lies above the direct gap, so the index there is the real part of a complex one, which we haven't tested and which can change fast with the wavelength. The mean index rises by 0.2989 from 656 to 486 nm, for an Abbe number of 8.3, which doesn't count, since the crystal absorbs at or near those wavelengths.", "Sunlight (AM1.5G) offers 40.3 mA/cm² above the band gap of 1.19 eV, of which a film 500 nm thick on a mirror, with no reflection at its front, absorbs 37.4. With only the radiative loss of a perfect absorber with that gap, a film's efficiency would be 30.9%.", "Spin–orbit coupling, which is left out, narrows the least direct gap by 0.16 eV, and may move the onsets by as much. The absorption at 589 nm could then be much stronger."]}, "run_times": {"this_property": ["HSE06 single point with band energies (8 atoms, 75 k-points, bands at 2 k-points): 1.8 min on 16 vCPUs (AMD EPYC).", "r²SCAN+rVV10 single point with independent-particle optics, 2 runs (8 atoms, 144 k-points): 55 s (1 k-point for the optics, 13 empty bands) and 14 min (38 empty bands) on 4 vCPUs (AMD EPYC).", "Together these used 88 vCPU-minutes."]}}